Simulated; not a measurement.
{"formula": "LaMnCuP2", "space_group": "I-4m2", "property": "altermagnetism and spin splitting", "method": {"name": "r²SCAN", "program": "dft", "known_error": "Its classing of a given order agreed with a second analysis for all 137 antiferromagnets in our tests, so it is as sure as the calculated order and structure."}, "notes": ["In the calculated order, spins are opposed in all of the Mn–Mn pairs at 3.87 Å and in none at 5.48 Å. The real crystal's pattern can be another.", "The remaining notes are on the crystal's structure and ground state.", "r²SCAN can give a metal moments that are too large, or that the real one lacks, and can choose the wrong order."], "values": {"is_altermagnet": false, "largest_spin_moment_within_a_sphere_μB": 3.45}, "structure": {"cell": {"a": 3.873, "c": 11.967}, "sites": [["La", "2a", 0, 0, 0], ["Mn", "2c", 0, 0.5, 0.25], ["Cu", "2d", 0, 0.5, 0.75], ["P", "4e", 0, 0, 0.3657]], "relaxed_in": "r²SCAN", "starting_structure": "a calculated one from the Alexandria database"}, "ground_state": {"method": "r²SCAN", "program": "dft", "energy_above_hull_meV_per_atom": 0, "magnetic_order": "antiferromagnetic"}, "notes_on_the_results": {"notes": ["It isn't an altermagnet, since a translation takes one spin's atoms to the other's, which makes the two spins' bands the same at every k-point. None of the orders that were searched is one."]}}